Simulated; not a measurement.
{"formula": "ZnAu2I4", "space_group": "I-42m", "property": "spin–orbit splittings at the band edges", "method": {"name": "r²SCAN with spin–orbit coupling", "program": "dft", "known_error": "In our tests on 11 semiconductors with no atom heavier than tellurium, r²SCAN's split-off energies were typically 5% under the measured ones (in Carrier and Wei, arXiv:cond-mat/0403409), while its gaps are usually too narrow, and its spin splittings have had only one test against measurement (Sakano et al., arXiv:1205.3005)."}, "notes": ["The bands, and so the gap, were made self-consistent with spin–orbit coupling, with no atom moved.", "Coordinates of k are in the reciprocal axes of the conventional cell.", "The remaining notes are on the crystal's structure and ground state.", "In our tests on compounds of Rh, Ir, Pd, Pt or Au with oxygen or a halogen, the gap in r²SCAN+rVV10 was typically 30 to 50% narrower than HSE06's, which may itself be too wide.", "With spin–orbit coupling a gap in r²SCAN+rVV10 is usually too narrow, so it needn't be nearer the real one than the gap without."], "caution": "Some of these results are doubtful; see the notes after them.", "values": {"r²SCAN_gap_without_the_coupling_eV": 1.42, "r²SCAN_gap_with_the_coupling_eV": 1.22, "valence_top_at": "near k = (0.01, 0.01, 0)", "conduction_bottom_at": "Γ", "valence_spin_splitting_meV": 21, "valence_spin_splitting_coefficient_α_eV_Å": 0.54, "conduction_spin_splitting_meV": 0, "conduction_spin_splitting_coefficient_α_eV_Å": 0.06}, "structure": {"cell": {"a": 6.321, "c": 11.873}, "sites": [["Au", "4d", 0, 0.5, 0.25], ["Zn", "2a", 0, 0, 0], ["I", "8i", 0.2467, 0.2467, 0.3883]], "relaxed_in": "r²SCAN+rVV10", "starting_structure": "a guess, made by putting other elements into a structure that a learned potential had relaxed, and scaling its cell"}, "ground_state": {"method": "r²SCAN+rVV10", "program": "dft", "energy_above_hull_meV_per_atom": 111, "magnetic_order": "none"}, "notes_on_the_results": {"notes": ["Without the coupling, the valence edge at Γ has three levels within 364 meV. With it, the second pair of levels there lies 118 meV lower than the first, and the third 604 meV lower. The closest fit to one threefold level has a split-off energy of 420 meV. That doesn't count as a value, since levels so far apart may be unrelated, and fit by chance.", "Without the coupling, the conduction edge isn't a threefold level that lies clear of the other bands, so it gets no split-off energy.", "Spins at the valence edge: the band's two branches lie 21 meV apart. The edge lies 0.020 Å⁻¹ from Γ, where time reversal makes them meet, and 5.4 meV higher than the band there. Near Γ they part by 2αk, with a linear coefficient α of 0.54 eV Å across [0 0 1] and next to nothing along it. The two branches carry next to no spin. What they have is about 2% of a full spin, and its share on one axis, 50%, doesn't count.", "Spins at the conduction edge: the band's two branches lie within 1 meV of each other. Near Γ they part by 2αk, with a linear coefficient α of 0.06 eV Å across [0 0 1] and next to nothing along it. The spins turn the opposite way to k as k goes round the point, in Dresselhaus's pattern. Their component along any one axis makes up at most 50% of their squared length, with each direction of k weighted by its splitting squared. Rashba's pattern makes up 0% of the spins' squared length, with the same weights.", "The remaining notes are on the crystal's structure and ground state.", "Another structure of this formula, one built by analogy with a form of Ag₂ZnI₄, in space group Pmn2_1, lies 22 meV per atom below the crystal."]}, "run_times": {"this_property": ["r²SCAN single point, 2 runs (7 atoms): 7 s (36 k-points) and 20 s (200 k-points) on 4 vCPUs (Intel Xeon).", "r²SCAN single point with band energies, 2 runs (7 atoms, 36 k-points): 10 s (bands at 3 k-points) and 17 s (bands at 49 k-points) on 4 vCPUs (Intel Xeon).", "r²SCAN+SOC single point with band energies (7 atoms, 36 k-points, with a search for the band edges over many further k-points): 43 s on 16 vCPUs (Intel Xeon).", "Together these used 15 vCPU-minutes."]}}